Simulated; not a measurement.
{"formula": "ZrPt5Zn4", "space_group": "P4/mmm", "property": "optical response and colour of a metal", "method": {"name": "r²SCAN", "program": "dft", "known_error": "In our tests on 21 metals, its reflectance near 633 nm missed the measured one by 4 percentage points in the median, but by 19 to 28 in copper, TiN and AuAl₂, and in an earlier test by 38 in VN."}, "notes": ["The spectrum is that of independent particles, without local fields or spin–orbit coupling. The free electrons' damping isn't calculated, but taken as 0.1 eV. The transitions between bands are smeared by 0.1 eV, and their lifetimes, which would smooth peaks and dips, are left out.", "A reflectance is a flat surface's at normal incidence, and the colour is that of its mirror reflection in daylight. They and ε are means over polarisations. The film is free-standing and has that mean ε, and the sunlight is AM1.5G. The sphere is far smaller than the wavelength, and a value for a range is a mean over photon energy.", "These are the figures of the magnetic order that is given, and can change much with that order. The plasma energy and colour can be far off if the moments are false.", "The lowest plasmon is taken as the first energy at which ε₁ rises through zero with an ε₂ under 2, or under 5 if that zero is sharp. The strongest peak of energy loss can lie far higher. Over 8 eV ε₁ often grazes zero, so the plasmon can be many eV wide, and another zero could have counted. Its energy hasn't been tested against measurement."], "caution": "The crystal's structure or ground state is in some doubt; see the notes after the results.", "structure": {"cell": {"a": 3.045, "c": 16.1}, "sites": [["Zr", "1a", 0, 0, 0], ["Pt", "1d", 0.5, 0.5, 0.5], ["Pt", "2h", 0.5, 0.5, 0.1201], ["Pt", "2h", 0.5, 0.5, 0.3121], ["Zn", "2g", 0, 0, 0.2165], ["Zn", "2g", 0, 0, 0.4058]], "relaxed_in": "r²SCAN", "starting_structure": "a calculated one from the Alexandria database"}, "values": {"unscreened_plasma_energy_of_free_electrons_eV": 5.43, "least_unscreened_plasma_energy_over_polarisations_eV": 4.61, "polarisation_of_plasmon_and_onset": "across c", "lowest_plasmon_eV": 19.01, "interband_onset_eV": null, "reflectance_percent": {"450 nm": 49, "550 nm": 58, "633 nm": 63, "650 nm": 63}, "permittivity_at_633_nm": {"ε1": -9.9, "ε2": 19}, "interband_ε2": {"0.5 eV": 70, "0.75 eV": 34, "1 eV": 24, "1.25 eV": 22, "1.5 eV": 26, "2 eV": 18, "3 eV": 9.9, "5 eV": 8.1}, "plasmonic_quality_−ε1/ε2_at_633_nm": 0.52, "colour_CIELAB": {"L*": 81, "a*": 1, "b*": 9, "C*": 9}, "sunlight_absorbed_by_an_opaque_piece_percent": 36, "daylight_through_a_10_nm_film_percent": 29, "width_of_hyperbolic_range_eV": 0.0, "absorption_of_a_small_sphere_in_water_um2_per_um3": {"400 to 700 nm": 20, "700 to 1350 nm": 4.9}, "mean_interband_ε2_from_800_to_2500_nm": 31}, "ground_state": {"method": "r²SCAN", "program": "dft", "energy_above_hull_meV_per_atom": 75, "magnetic_order": "ferromagnetic", "kind_of_order_is_decided_in_this_method": false}, "notes_on_the_results": {"notes": ["The free electrons' plasma energy is 5.43 eV (5.8 across c and 4.6 along c). The plasmon is given for light polarised across c, where the crystal conducts best. That polarisation's ε₁ first rises through zero at 3.40 eV, but with an ε₂ of 9.2 that is too damped to count as a plasmon. The lowest zero that is sharp, or has little loss, is the plasmon at 19.01 eV.", "For light polarised across c, the ε₂ of the transitions between bands is already over 1 at 0.3 eV, the lowest energy that is looked at, so no onset is given. A clear window, in which it stays under 1 just above the plasmon, is looked for only where the plasmon lies under 5 eV.", "At 633 nm, by axis, ε is −5.7 + 15i across c and −18 + 28i along c. Depending on the polarisation, it reflects 58% across c and 72% along c, a contrast of 14 points.", "The absorption of a small sphere of it in water has no strong, clear peak between 0.5 and 5 eV, but rises to 49 μm² per μm³ by 5 eV. The sphere's plasmon needs ε₁ near −3.5 and a small ε₂.", "From 1.03 eV to 1.58 eV, ε₁ is negative for one polarisation and positive for another, and that is the widest of several such stretches. But to count as hyperbolic it has to be larger in size than ε₂ in both, and no such range is 0.05 eV wide. Within that stretch it comes nearest at 1.36 eV, where ε is −16 + 19i across c and 13 + 34i along c.", "The remaining notes are on the crystal's structure and ground state.", "The magnetic order is undecided, since the lowest states are too close to rank with confidence. DFT often gives a metal weak moments that the real one lacks, so this one's may not be real."]}, "run_times": {"this_property": ["r²SCAN single point with independent-particle optics (10 atoms, 576 k-points, 288-point k-mesh for the optics, 156 bands, k·p interpolation between the k-points, spin-polarised): 2.8 min on 4 vCPUs (AMD EPYC)."]}}